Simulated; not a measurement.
{"formula": "La6WO12", "space_group": "R-3", "property": "point defect", "of": {"defect": "interstitial W"}, "method": {"name": "r²SCAN supercell at one k-point, searched from several starting structures in PBEsol, relaxed in VASP, given its energies by single points in our DFT code, corrected for its size, and set against HSE06's band edges", "program": "VASP 6.6.1 for the supercells' structures, with our DFT code for their energies, our DFT code for the band edges and the permittivity, our DFT code for the search for higher spins, and pydefect 0.10.1 for the correction", "known_error": "This sort of defect wasn't checked systematically, but donors' levels deeper than 0.1 eV were 0.4 eV from measured ones on average, and anion vacancies' 0.6 eV; formation energies were 0.5 eV off for Schottky and Frenkel pairs, nearly all in halides, and a like calculation of neutral oxygen vacancies was 0.8 eV off. All those tests but the oxygen vacancies' had VASP's energies for the supercells, and not our DFT code's. For those energies the cells weren't relaxed again in our DFT code, which would usually change the energies only slightly. A capture's relaxation and emission peak are more sensitive to that."}, "notes": ["Charges from +6 to 0 were calculated, in a supercell of 57 atoms whose images lie 9.9 Å apart. There, at one mean-value k-point, away from Γ, VASP relaxed 18 defect structures with PBEsol, and then, with r²SCAN, the best at each charge that the defect held. A relaxation stops, often at its first step in the second functional, once it is predicted to gain under 4 meV more in the first or 8 meV in the second, and that gain is counted. One that runs out of steps may have up to 50 meV left. The size correction (after Kumagai and Oba) uses a static permittivity of 20 to 29 by axis.", "The remaining notes are on the crystal's structure and ground state.", "In a wide-gap oxide of Ti, V, Nb, Ta, Mo or W, the gap in r²SCAN is typically 0 to 15% below the measured edge of absorption, by our tests."], "caution": "Some of these results are doubtful; see the notes after them.", "values": {"host_band_gap_eV": 4.57, "stable_charges": [6, 5, 4, 3, 2, 1, 0], "further_charges_may_be_stable": true, "transition_levels": [{"charges": "+6/+5", "above_valence_band_eV": 2.44, "below_conduction_band_eV": 2.13}, {"charges": "+5/+4", "above_valence_band_eV": 2.56, "below_conduction_band_eV": 2.01}, {"charges": "+4/+3", "above_valence_band_eV": 3.18, "below_conduction_band_eV": 1.39}, {"charges": "+3/+2", "above_valence_band_eV": 3.31, "below_conduction_band_eV": 1.26}, {"charges": "+2/+1", "above_valence_band_eV": 3.42, "below_conduction_band_eV": 1.15}, {"charges": "+1/0", "above_valence_band_eV": 4.04, "below_conduction_band_eV": 0.53}], "formation_energy_with_fermi_level_at_valence_band_top_eV": {"+6": -14.21, "+5": -11.77, "+4": -9.21, "+3": -6.04, "+2": -2.73, "+1": 0.69, "0": 4.73}, "formation_energy_with_fermi_level_in_mid_gap_eV": -0.5, "growth_for_these_energies": {"favours_the_defect": "most", "chemical_potentials_from_elements_at_0_K_eV": {"W": 0.0}, "in_equilibrium_with": ["elemental W"]}, "opposite_growth": {"chemical_potentials_from_elements_at_0_K_eV": {"W": -8.03}, "in_equilibrium_with": ["O₂ gas at 1000 K and 1 bar", "solid La₂O₃ from the Materials Project"], "adds_to_formation_energy_eV": 8.03}, "unpaired_electrons": {"+6": 0, "+5": 1, "+4": 0, "+3": 1, "+2": 2, "+1": 1, "0": null}, "capture_of_a_carrier": {"charge_before": 5, "captures": "hole", "zero_phonon_line_eV": 2.44, "relaxation_energy_eV": 1.02, "mean_phonon_energy_meV": 60, "huang_rhys_factor": 16.9, "classical_barrier_to_nonradiative_capture_eV": 0.5, "emission_peak_if_radiative_eV": 1.42, "emission_width_at_300_K_eV": 0.64}}, "structure": {"cell": {"a": 10.305, "c": 9.935}, "sites": [["La", "18f", 0.0477, 0.7916, 0.6487], ["W", "3a", 0, 0, 0], ["O", "18f", 0.0372, 0.8095, 0.4045], ["O", "18f", 0.04, 0.8649, 0.8937]], "relaxed_in": "r²SCAN", "starting_structure": "a calculated one from the Alexandria database"}, "ground_state": {"method": "r²SCAN", "program": "our DFT code", "energy_above_hull_meV_per_atom": 0, "magnetic_order": "none"}, "notes_on_the_results": {"notes": ["Aligned by the mean electrostatic potential, HSE06's valence-band top lies 0.66 eV below r²SCAN's, and its conduction-band bottom 0.42 eV above r²SCAN's, whose gap is 3.49 eV with the supercell's settings. These values leave out spin–orbit coupling, which narrows the ground state's gap by 0.10 eV. Unless it is said below, a deep level stays put while those edges move, so its depth changes by that edge's shift.", "The formation energies and levels are from single points in our DFT code with r²SCAN, at the same k-point, on the structures that VASP relaxed: the perfect cell's and the defect's at charges of +6, +5, +4, +3, +2, +1 and 0. The elements' energies are our DFT code's too, as the chemical potentials are. The structures, the spins, the orbitals that decide which states count and the relaxation that follows a capture are VASP's. So are r²SCAN's own gap and band edges above, and the energy by which the perfect crystal traps a carrier, which therefore compares only roughly with the energies here.", "At a charge of +4, it has 6 O at 1.96 to 2.03 Å, and 3 O atoms have moved 1.0 Å towards it. At a charge of +3, with one unpaired electron and 76% of the atoms' spin on one W, it has 6 O at 1.99 to 2.10 Å, and 3 O atoms have moved 0.8 to 0.9 Å towards it. At a charge of +5, with one unpaired electron and 74% of the atoms' spin on one W, it has 6 O at 1.91 to 2.03 Å. At a charge of +2, with two unpaired electrons and 73% of the atoms' spin on one W, it has 6 O at 2.09 to 2.14 Å and 1 W at 2.43 Å, and 3 O atoms have moved 0.8 Å towards it. At a charge of +6, it has 6 O at 1.93 Å.", "Where a closed shell's last filled and first empty orbitals lay close in energy and were at least partly localised, our DFT code relaxed it in r²SCAN both without spin and as a triplet. For the charge of 0, where they lay 0.42 eV apart, the triplet lies 0.31 eV higher than the closed shell once the spread carriers have moved with the band edges (0.10 eV lower before). So the spin at 0 is unsure in r²SCAN. No state with opposed spins and no net moment was sought.", "At a charge of +5 the defect can capture a hole from the valence-band top, which frees 2.44 eV. The atoms then move, by 2.9 amu^½ Å in mass-weighted distance, and give 1.02 eV to phonons, so the emission peaks at 1.42 eV. Of that relaxation, 0.28 eV is the correction for the cell's size, mostly for the ions' polarisation beyond it. The motion and its forces are only those within the cell. By the forces that set off that motion, the phonons' mean energy is 60 meV, and so the Huang–Rhys factor is 17. That makes the band 0.58 eV wide at half its height in the cold, and 0.64 eV at 300 K. The two states' parabolas cross 0.50 eV up, which is the classical barrier to capture without light. Any error in HSE06's gap passes into these energies. Stiff modes rule the phonons' mean energy, so the Huang–Rhys factor is a lower bound. This isn't the light of a transition within W's own d or f shells, which wasn't calculated. The hole is taken from its band's edge, though by this method it first traps itself in this crystal, by 0.69 eV, which would lower the zero-phonon line by as much. In our tests in GaN, this method's emission peaks were 0.15 to 0.9 eV too low.", "Where W has a partly filled d or f shell, its levels are less sure, since r²SCAN misplaces such a shell. No run was made at a negative charge, since the search stops where PBEsol shows no level of the defect's own for more electrons, so such a state isn't ruled out. At a charge of +6 the correction for the cell's size is 3.9 eV. It takes the charge as a point, and hasn't been tested here at so high a charge, so what rests on that state is less sure than usual.", "O₂ is taken as no richer than at 1000 K and 1 bar, and all else is at 0 K. With the Fermi level less than 2.37 eV above the valence-band top its energy is below zero, so it would form until it had pushed the Fermi level back.", "The size correction reaches 3.9 eV, so the energy at a charge of +6, +5 and +4 is less sure. The charges +5, +3 and +2 are stable by 0.07 eV at most, which is within this method's error, so they may not all be stable. Its structure at a charge of +1 and 0 isn't described here, and may differ by bonds that are broken or made. Each charge's spin was chosen at a k-point that splits degenerate levels, and in PBEsol unless another came close there or a triplet was run as above, so a higher one may be the true one. Only its likeliest places were calculated, so a lower one may have been missed. Only the nearest neighbours are listed, so longer bonds may be left out. In such a compound of W, HSE06's gap may be too wide as well as too narrow, and the levels' depths err with it. The edges' error also passes into the formation energies of charged states, and of those with a shallow or localised carrier."]}, "run_times": {"this_property": ["Our DFT code, r²SCAN single point, 9 runs: from 10 s (19 atoms, 54 k-points) to 2.0 min (58 atoms, 1 k-point, spin-polarised, charged cell) on 4 vCPUs, summing to 9.4 min.", "Our DFT code, HSE06 single point with band energies (19 atoms, 3×3×3 k-mesh, bands at 3 k-points): 98 s on 16 vCPUs (AMD EPYC).", "Our DFT code, r²SCAN single point with band energies (19 atoms, 81 k-points, bands at 4 k-points): 17 s on 4 vCPUs (AMD EPYC).", "Our DFT code, r²SCAN DFPT Γ-point phonons, permittivity and Born charges with their ground state (19 atoms, 54 k-points, further k-points of its own for the field's response): 55 s on 16 vCPUs (AMD EPYC).", "pydefect, finite-size charge corrections, 24 runs: 2 to 4 s each on 4 vCPUs, summing to 60 s.", "Our DFT code, r²SCAN relaxation of a supercell's atoms, to compare its spins, 2 runs (58 atoms, 1 k-point): 70 s (2 steps) and 11 min (spin-polarised, 12 steps) on 4 vCPUs (Intel Xeon).", "Its runs, timed or not, include those on the perfect crystal, and any on an element, but not those behind its hull of competing phases."]}}